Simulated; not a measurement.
{"formula": "Rb2LiCoH6", "space_group": "P-3m1", "property": "elastic stiffness", "method": {"name": "r²SCAN, from the stresses under strains of about 1% with the atoms relaxed, at 0 K", "program": "dft", "known_error": "In our tests of r²SCAN on semiconductors and insulators without moments, the bulk modulus was typically 6% from the measured one (167 crystals), and the shear modulus 4%, mostly too high (57)."}, "notes": ["The constants are the independent ones, in Voigt's notation, with x along a and y in the plane of a and b.", "The first three moduli are a polycrystal's, as Hill's means of Reuss's and Voigt's bounds, and they give the sound speeds and the Debye temperature. The hydrostatic bulk modulus is a single crystal's, in the limit of zero pressure. The minimum conductivity is Cahill's estimate of what vibrations alone would carry in the same solid fully disordered, at high temperature, and isn't the crystal's.", "An elastically stable crystal can still have unstable vibrations.", "The remaining notes are on the crystal's structure and ground state.", "The gap in r²SCAN is typically 20 to 30% too narrow, by our tests."], "caution": "Some of these results are doubtful; see the notes after them.", "structure": {"cell": {"a": 5.834, "c": 4.711}, "sites": [["Rb", "2d", "1/3", "2/3", 0.2555], ["Li", "1a", 0, 0, 0], ["Co", "1b", 0, 0, 0.5], ["H", "6i", 0.1261, 0.8739, 0.6907]], "relaxed_in": "r²SCAN", "starting_structure": "a calculated one, made by putting other elements into a structure from the Materials Project or the Crystallography Open Database and relaxing it with the learned potential PET-OMat"}, "values": {"bulk_modulus_GPa": 19.5, "shear_modulus_GPa": 12.4, "young_modulus_GPa": 30.7, "poisson_ratio": 0.24, "elastically_stable": true, "elastic_constants_GPa": {"C11": 42.6, "C12": 14.4, "C13": -1.7, "C33": 68.7, "C44": 6.4, "C14": 1.9}, "density_g_per_cm3": 2.9, "hydrostatic_bulk_modulus_GPa": 19.5, "bulk_modulus_bounds_GPa": [19.5, 19.5], "shear_modulus_bounds_GPa": [9.9, 14.9], "universal_anisotropy_index": 2.5, "bulk_over_shear_modulus": 1.57, "young_moduli_along_x_y_z_GPa": [36.7, 36.7, 68.6], "linear_compressibilities_along_x_y_z_per_TPa": [18.0, 18.0, 15.4], "longitudinal_sound_speed_km_per_s": 3.52, "transverse_sound_speed_km_per_s": 2.07, "mean_sound_speed_km_per_s": 2.29, "debye_temperature_K": 284, "minimum_lattice_thermal_conductivity_W_per_m_K": 0.74}, "ground_state": {"method": "r²SCAN", "program": "dft", "energy_above_hull_meV_per_atom": 0, "magnetic_order": "none"}, "notes_on_the_results": {"notes": ["The crystal is so anisotropic that its polycrystal's shear modulus, and what follows from that, is only a rough guide."]}, "run_times": {"this_property": ["r²SCAN relaxation in a fixed cell for the elastic constants, 4 runs (10 atoms, 150 k-points, 3 steps): 9 to 13 s each on 16 vCPUs (Intel Xeon), summing to 42 s.", "r²SCAN relaxation in a fixed cell for the elastic constants (10 atoms, 150 k-points, 1 step): 10 s on 4 vCPUs (Intel Xeon).", "Together these used 12 vCPU-minutes."]}}